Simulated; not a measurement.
{"step": "Cu(vtms)* → Cu* + vtms*", "abbreviations": {"vtms": "vinyltrimethylsilane, SiC5H12"}, "face": "η₂-CuAl(001)", "about": "Part of a network of reactions for the thermal atomic layer deposition of CuAl on itself. The slab was cut from the crystal at rev-vdW-DF2's lattice (a = 12.064, b = 4.085, c = 6.914 Å), and is 11.3 Å thick, with its lowest 70% of atoms held and Al and Cu outermost. That cell is monoclinic, with β = 124.9°. In rev-vdW-DF2 it had the lowest surface energy of 43 endings of 6 low-index faces that aren't polar, each in its smallest cell, at chemical potentials midway between those of the film's equilibria with its two neighbouring solids. In rev-vdW-DF2's tests of this slab with Cl, CO and an adatom, a finer k-mesh than the energies' moved an energy of adsorption by up to 0.02 eV (1.6%), a wider cell (where the site was the same) by 0.01 eV (1.1%), and more held layers by 0.05 eV (3.6%), where the percentages are of those energies' mean size. The film is taken to be this form of the crystal, though it may grow in another, or be amorphous.", "method": "Plane-wave PAW DFT in our DFT code. rev-vdW-DF2 made the structures and vibrations, from starts that learned potentials proposed, and r²SCAN+rVV10, optB88-vdW and RPBE are single points on those structures. optB88-vdW is close kin to rev-vdW-DF2, so their agreement shows little, and RPBE has no dispersion, so it binds large fragments too weakly. A star marks what is adsorbed. Each fragment is alone in its cell on a clean face, where a film that grows is crowded and rough. Energies are electronic, with no zero-point energy unless they say so. The slab is Al60Cu55, with its lowest 80 atoms held, in a cell of 1.23 nm² by 30 Å, with a dipole correction. Its k-mesh is 2×2 shifted for structures and 3×3 shifted for energies, which are extrapolated from a Gaussian smearing of 0.2 eV. Each energy had a search for lower electronic states. rev-vdW-DF2's also tested for a magnet, and the other methods have spin only where it found one. Wavenumbers are with the slab held still, so by the reduced mass the stretch of a bond to one of its atoms is too low, by up to about half where that atom is much the lighter. Reactants and products are each at their lowest found, and apart, from runs that aren't among those timed here. For a metal complex that any cycle doses, a whole silane, H2, O2, O3 and N2O, that is only among the forms in which it lands from the gas. Atoms count as bonded within 1.22 times the sum of their covalent radii plus 0.1 Å, and hollows of different stacking aren't told apart.", "search": "The learned potential PET-MAD began 32 scans, and refined the lowest, which it also tried at 24 other places. Another learned potential climbed from 32 copies of the lowest tops. DFT tried 2 of the lowest paths, and a lower one may exist. Moves between sites and conformers are taken to be faster than the step. One calculator jumped between all these structures, which is the likely cause of any warning on its trajectory's energy.", "known_errors": ["Against 15 barriers of small molecules on Ru, Rh, Ir and NiAl, derived from measurements (three are those of functionals that match molecular beams, one of them RPBE), the mean absolute error was 0.41 eV (46% of the mean size) in rev-vdW-DF2, 0.50 (55%) in r²SCAN+rVV10, 0.35 (39%) in optB88-vdW and 0.16 (18%) in RPBE. On average rev-vdW-DF2 put the 7 from the gas 0.56 eV (77%) too low, the 5 splittings on the surface 0.29 eV (31%) too low and the 3 recombinations 0.28 eV (22%) too high. In rev-vdW-DF2, 29 differences between them of over 0.2 eV (0.87 on average) were 58% off, and 86% had the right sign. So rev-vdW-DF2 missed our pass mark (0.2 eV and 25%, with differences under 50% off and 85% right in sign). RPBE met it. Trends between faces are barely tested. No measured case had a halogen, a precursor or a large ligand, or was on Mo or a silicide.", "In all 26 whole reactions that were checked against tabulated enthalpies (of metal halides, carbonyls and RuO₄), all four methods put the way from the gaseous precursor to the film too far uphill, by a mean 1.6 to 1.9 eV a molecule (47% to 57% of the mean size). Their spread doesn't show this error, and how it's shared among the steps is unknown.", "A random 162 steps were searched again on PET-MAD alone, about three times as hard and from another seed. In rev-vdW-DF2 its top was over 0.1 eV lower (about 14% of a typical barrier) in 24, and that much higher in 11. Only 10 of the lower ones were converged saddles that lead to the products, and those were at most 0.5 eV lower.", "As a test of the program alone, VASP made r²SCAN+rVV10 single points on the same structures for 1099 steps of smaller fragments without spin. Its barriers differed from our DFT code's by a mean 0.004 eV (0.6% of their mean size), and by at most 0.03."], "outcome": "The top is a saddle that was converged on DFT's forces, with a negative curvature along its mode. DFT relaxations from its two sides gave the structures before and after it. Those could stop at 0.05 eV/Å, so either may be a shelf and no true minimum. It's the highest point of a path of several stages, not all of which DFT followed. ", "top_above_the_reactants_eV": {"rev-vdW-DF2": 0.42, "r²SCAN+rVV10": 0.52, "optB88-vdW": 0.36, "RPBE": 0.52, "range": "0.16 eV, 35% of their mean size (0.16 eV without RPBE)"}, "reaction_energy_eV": {"rev-vdW-DF2": -0.12, "r²SCAN+rVV10": 0.25, "optB88-vdW": -0.27, "RPBE": -0.1, "range": "0.52 eV, 281% of their mean size (0.52 eV without RPBE)", "signs": "differ"}, "rates": {"about": "By transition-state theory, at kT/h over the highest in free energy of the top and the two sides, with no tunnelling, diffusion or count of equivalent paths. Where two fragments meet, a constant is per site, and is to be multiplied by both coverages. The adsorbate's atoms vibrate harmonically on a rigid slab, with imaginary modes and those under 50 cm⁻¹ raised to that, which understates the entropy of what is loosely bound.", "°C": [200, 300, 400], "forward": {"rev-vdW-DF2_zero_point_change_to_the_top_eV": -0.02, "rev-vdW-DF2_prefactor_over_the_top_at_300_°C_per_s": "1.3e+12", "log10_rate_constant_per_s": {"rev-vdW-DF2": [7.9, 8.7, 9.2], "r²SCAN+rVV10": [6.8, 7.8, 8.4], "optB88-vdW": [8.5, 9.1, 9.6], "RPBE": [6.8, 7.7, 8.4], "range": [1.7, 1.4, 1.2], "range_without_RPBE": [1.7, 1.3, 1.2]}}, "backward": {"rev-vdW-DF2_zero_point_change_to_the_top_eV": -0.02, "rev-vdW-DF2_prefactor_over_the_top_at_300_°C_per_s": "1.7e+12", "log10_rate_constant_per_s": {"rev-vdW-DF2": [6.7, 7.7, 8.4], "r²SCAN+rVV10": [9.6, 10.1, 10.4], "optB88-vdW": [5.7, 6.9, 7.7], "RPBE": [5.9, 7.0, 7.8], "range": [3.9, 3.2, 2.7], "range_without_RPBE": [3.9, 3.2, 2.7]}}}, "in_rev-vdW-DF2": {"apart": {"Cu(vtms)*": "Cu to 3 Al and 2 Cu; C to 1 Al (×2)", "Cu*": "Cu to 3 Al and 2 Cu", "vtms*": "C to 1 Al (×2)"}, "along_the_path": {"before": {"eV_against_the_top_on_the_structures_mesh": -0.29, "parting_Cu1–C2_Å": 2.01, "bonded": "Cu to 3 Al and 2 Cu; C to 1 Al (×2)"}, "top": {"eV_against_the_top_on_the_structures_mesh": 0.0, "parting_Cu1–C2_Å": 2.12, "bonded": "Cu to 2 Al and 2 Cu; C to 1 Al (×2)"}, "after": {"eV_against_the_top_on_the_structures_mesh": -0.39, "parting_Cu1–C2_Å": 2.55, "bonded": "Cu to 3 Al and 2 Cu; C to 1 Al (×2)"}}, "at_the_top": {"bonds_to_the_slab_Å": {"Cu1–Al(s)": [2.32, 2.35], "Cu1–Cu(s)": [2.48, 2.73], "C2–Al(s)": [2.18], "C5–Al(s)": [2.04]}, "own_bonds_Å": {"Cu1–C2": 2.12, "C2–C5": 1.54, "C5–Si7": 1.89, "Si7–C8": 1.89, "Si7–C12": 1.89, "Si7–C16": 1.89}, "bader_charge_e": -1.62, "bader_charges_e": {"Cu1": -0.37, "C2": -0.56, "C5": -1.27, "Si7": 2.77, "C8": -0.69, "C12": -0.71, "C16": -0.7}, "work_function_eV": {"clean": 4.09, "with_it": 4.05}, "d_band_centre_of_the_bonded_atoms_when_clean_eV": -3.82, "largest_move_of_a_slab_atom_Å": 0.58, "wavenumbers_cm-1": "40i 19 46 61 113 130 135 146 151 156 167 179 205 214 239 261 332 401 453 544 591 655 665 670 694 725 750 817 824 838 878 934 1006 1103 1180 1230 1233 1241 1342 1394 1397 1398 1407 1413 1417 2622 2837 2910 2916 2922 2936 2983 2990 3000 3000 3007 3011", "structure_Å": "Cu1 0.00 0.00 1.04; C2 1.21 -1.36 2.13; H3 0.90 -2.23 2.74; H4 0.77 -0.51 2.72; C5 2.75 -1.21 2.07; H6 3.19 -2.23 2.06; Si7 3.45 -0.39 3.61; C8 2.83 -1.28 5.15; H9 1.73 -1.23 5.23; H10 3.25 -0.82 6.07; H11 3.12 -2.34 5.14; C12 5.34 -0.49 3.58; H13 5.76 -0.07 4.51; H14 5.76 0.07 2.73; H15 5.68 -1.53 3.50; C16 2.92 1.42 3.71; H17 1.82 1.53 3.72; H18 3.30 1.89 4.63; H19 3.30 2.00 2.85; Cu(s) 1.46 0.05 -1.26; Cu(s) -1.13 -0.27 -1.15; Al(s) 0.09 1.95 -0.27; Al(s) 0.38 -2.15 0.27; Al(s) 3.45 -0.47 0.30"}}, "notes": ["vtms* is taken as it lands from the gas, with no full bond from its Si to the slab. A form with one may be much lower, and may be the one in which it lands on another face."], "run_times": ["a search for a fragment's poses with the learned potential PET-MAD (134 atoms): 1,182 s on 16 vCPUs (Intel Xeon).", "a search for a step's saddles with the learned potential PET-MAD (134 atoms): 4,566 s on 16 vCPUs (Intel Xeon).", "rev-vdW-DF2 search for a saddle and its ends in our DFT code, with the learned potential PET-MAD choosing the steps, 2 runs (134 atoms): 1,553 to 1,558 s each on 16 vCPUs (Intel Xeon).", "rev-vdW-DF2 relaxation of a slab in our DFT code (115 atoms): 109 s on 16 vCPUs (Intel Xeon).", "rev-vdW-DF2 single point on a slab in our DFT code, with a search for lower electronic states, 3 runs (115 to 134 atoms): 36 to 794 s each on 16 vCPUs (AMD EPYC, Intel Xeon).", "r²SCAN+rVV10 single point on a slab in our DFT code, with a search for lower electronic states, 2 runs (115 to 134 atoms): 228 to 369 s each on 16 vCPUs (AMD EPYC).", "optB88-vdW single point on a slab in our DFT code, with a search for lower electronic states, 2 runs (115 to 134 atoms): 74 to 135 s each on 16 vCPUs (AMD EPYC, Intel Xeon).", "RPBE single point on a slab in our DFT code, with a search for lower electronic states, 2 runs (115 to 134 atoms): 52 to 85 s each on 16 vCPUs (AMD EPYC).", "searches for saddles and their ends with a learned potential, and not DFT (134 atoms): 12 s on one shared H100.", "rev-vdW-DF2 force constants of an adsorbate by finite differences in our DFT code, 4 runs (134 atoms): 709 to 1,649 s each on 16 vCPUs (AMD EPYC, Intel Xeon)."]}